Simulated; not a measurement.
{"formula": "Mo4BeB3", "space_group": "Pmm2", "property": "optical response and colour of a metal", "method": {"name": "r²SCAN", "program": "dft", "known_error": "In our tests on 21 metals, its reflectance near 633 nm missed the measured one by 4 percentage points in the median, but by 19 to 28 in copper, TiN and AuAl₂, and in an earlier test by 38 in VN."}, "notes": ["The spectrum is that of independent particles, without local fields or spin–orbit coupling. The free electrons' damping isn't calculated, but taken as 0.1 eV. The transitions between bands are smeared by 0.1 eV, and their lifetimes, which would smooth peaks and dips, are left out.", "A reflectance is a flat surface's at normal incidence, and the colour is that of its mirror reflection in daylight. They and ε are means over polarisations. The film is free-standing and has that mean ε, and the sunlight is AM1.5G. The sphere is far smaller than the wavelength, and a value for a range is a mean over photon energy. The dip is the lowest clear local minimum from 390 to 750 nm, and its place is only rough.", "The lowest plasmon is taken as the first energy at which ε₁ rises through zero with an ε₂ under 2, or under 5 if that zero is sharp."], "values": {"unscreened_plasma_energy_of_free_electrons_eV": 5.7, "least_unscreened_plasma_energy_over_polarisations_eV": 5.1, "polarisation_of_plasmon_and_onset": "along a", "lowest_plasmon_eV": null, "interband_onset_eV": null, "reflectance_percent": {"450 nm": 47, "550 nm": 51, "633 nm": 54, "650 nm": 55}, "permittivity_at_633_nm": {"ε1": -2.2, "ε2": 18}, "dip_in_reflectance": {"wavelength_nm": 400, "reflectance_percent": 44}, "interband_ε2": {"0.5 eV": 70, "0.75 eV": 41, "1 eV": 34, "1.25 eV": 29, "1.5 eV": 27, "2 eV": 18, "3 eV": 15, "5 eV": 17}, "plasmonic_quality_−ε1/ε2_at_633_nm": 0.12, "colour_CIELAB": {"L*": 77, "a*": 0, "b*": 5, "C*": 5}, "sunlight_absorbed_by_an_opaque_piece_percent": 39, "daylight_through_a_10_nm_film_percent": 26, "width_of_hyperbolic_range_eV": 0.0, "absorption_of_a_small_sphere_in_water_um2_per_um3": {"400 to 700 nm": 14, "700 to 1350 nm": 4.9}, "mean_interband_ε2_from_800_to_2500_nm": 37}, "structure": {"cell": {"a": 3.121, "b": 3.16, "c": 8.55}, "sites": [["Mo", "1a", 0, 0, 0], ["Mo", "1b", 0, 0.5, 0.4944], ["Mo", "1c", 0.5, 0, 0.2866], ["Mo", "1d", 0.5, 0.5, 0.7932], ["Be", "1a", 0, 0, 0.7072], ["B", "1b", 0, 0.5, 0.2024], ["B", "1c", 0.5, 0, 0.5771], ["B", "1d", 0.5, 0.5, 0.0834]], "relaxed_in": "r²SCAN", "starting_structure": "a calculated one from the Alexandria database"}, "ground_state": {"method": "r²SCAN", "program": "dft", "energy_above_hull_meV_per_atom": 9, "magnetic_order": "none"}, "notes_on_the_results": {"notes": ["The free electrons' plasma energy is 5.70 eV (6.4 along a, 5.1 along b and 5.5 along c). The plasmon is given for light polarised along a, where the crystal conducts best. That polarisation's ε₁ first rises through zero at 2.77 eV, but with an ε₂ of 11 that is too damped to count as a plasmon. That polarisation has no plasmon up to 24 eV.", "Up to 8 eV, the mean ε₂ of the transitions between bands has a local peak of 19 at 4.6 eV. For light polarised along a, the ε₂ of the transitions between bands is already over 1 at 0.3 eV, the lowest energy that is looked at, so no onset is given.", "At 633 nm, by axis, ε is −5.9 + 19i along a, −3.7 + 23i along b and 3.1 + 13i along c. Depending on the polarisation, it reflects 60% along a, 59% along b and 43% along c, a contrast of 16 points by the unrounded values.", "The absorption of a small sphere of it in water has no strong, clear peak between 0.5 and 5 eV, but rises to 31 μm² per μm³ by 5 eV. The sphere's plasmon needs ε₁ near −3.5 and a small ε₂.", "From 1.85 eV to 2.76 eV, ε₁ is negative for one polarisation and positive for another, and that is the widest of several such stretches. But to count as hyperbolic it has to be larger in size than ε₂ in both, and no such range is 0.05 eV wide. Within that stretch it comes nearest at 2.00 eV, where ε is −5.4 + 18i along a, −3.1 + 22i along b and 4.0 + 14i along c."]}, "run_times": {"this_property": ["r²SCAN single point with independent-particle optics (8 atoms, 704 k-points, 352-point k-mesh for the optics, 85 bands, k·p interpolation between the k-points): 37 s on 4 vCPUs (AMD EPYC)."]}}